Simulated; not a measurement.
{"formula": "Rb3Cd2ZnF9", "space_group": "P-3m1", "property": "electric field gradients and quadrupole couplings", "method": {"name": "r²SCAN", "program": "dft", "known_error": "In our tests on 74 crystals, 83 quadrupole couplings of various elements lay typically 10% from the measured ones, and within 25% four times in five, though small ones can be far off."}, "notes": ["The gradients are for atoms at rest. Vzz is the tensor's principal value of largest size. A coupling is the size of eQVzz/h, for the isotope's tabulated quadrupole moment Q (Stone, IAEA, INDC(NDS)-0833, 2021). A site's number counts its element's sites in the structure's order.", "The remaining notes are on the crystal's structure and ground state.", "The gap of a halide in r²SCAN is typically 25 to 35% too narrow, by our tests."], "values": {"sites": {"Rb1": {"Vzz_1e21_V_per_m2": -0.65, "asymmetry": 0.0, "isotope": "87Rb", "quadrupole_coupling_size_MHz": 2.09, "highest_NQR_line_MHz": 1.05}, "Rb2": {"Vzz_1e21_V_per_m2": 0.4, "asymmetry": 0.0, "isotope": "87Rb", "quadrupole_coupling_size_MHz": 1.28, "highest_NQR_line_MHz": 0.641}, "Cd": {"Vzz_1e21_V_per_m2": -0.37, "asymmetry": 0.0}, "Zn": {"Vzz_1e21_V_per_m2": 0.26, "asymmetry": 0.0, "Vzz_axis": "along c", "isotope": "67Zn", "quadrupole_coupling_size_MHz": 0.766, "highest_NQR_line_MHz": 0.23}, "F1": {"Vzz_1e21_V_per_m2": 8.07, "asymmetry": 0.01}, "F2": {"Vzz_1e21_V_per_m2": 8.91, "asymmetry": 0.0}}}, "structure": {"cell": {"a": 6.085, "c": 7.467}, "sites": [["Rb", "1a", 0, 0, 0], ["Rb", "2d", "1/3", "2/3", 0.3326], ["Cd", "2d", "1/3", "2/3", 0.8213], ["Zn", "1b", 0, 0, 0.5], ["F", "3e", 0.5, 0, 0], ["F", "6i", 0.1584, 0.8416, 0.656]], "relaxed_in": "r²SCAN", "starting_structure": "a calculated one from the Alexandria database"}, "ground_state": {"method": "r²SCAN", "program": "dft", "energy_above_hull_meV_per_atom": 1, "magnetic_order": "none"}, "run_times": {"this_property": ["r²SCAN single point with electric field gradients (15 atoms, 144 k-points): 16 s on 4 vCPUs (Intel Xeon)."]}}